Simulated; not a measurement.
{"formula": "AcTeF", "space_group": "P-6m2", "property": "refractive index and optical absorption", "method": {"name": "r²SCAN+rVV10 by independent particles, moved to HSE06's gap, without excitons, local fields, phonons or spin–orbit coupling", "program": "dft", "known_error": "In our tests on 54 crystals with direct gaps over 1.2 eV, it missed the refractive index measured below the gap by 3% on average, while Abbe numbers were about a quarter too high, and absorption near the edge was often only half the measured."}, "notes": ["If p, d or f levels of Te form a band edge, spin–orbit coupling mixes them, which can shrink the spread between polarisations.", "The onsets share the error of HSE06's gap. In our tests on 150 semiconductors to which it gave 1 to 4 eV, HSE06 missed the measured gap by 0.3 eV on average, and was up to about 1 eV too narrow in ionic ones.", "The remaining notes are on the crystal's structure and ground state.", "The gap in r²SCAN+rVV10 is typically 20 to 30% too narrow, by our tests.", "With spin–orbit coupling a gap in r²SCAN+rVV10 is usually too narrow, so it needn't be nearer the real one than the gap without."], "caution": "Some of these results are doubtful; see the notes after them.", "structure": {"cell": {"a": 4.429, "c": 4.65}, "sites": [["Ac", "1a", 0, 0, 0], ["Te", "1d", "1/3", "2/3", 0.5], ["F", "1e", "2/3", "1/3", 0]], "relaxed_in": "r²SCAN+rVV10", "starting_structure": "a calculated one from the Alexandria database"}, "values": {"refractive_index_at_long_wavelengths": 2.45, "electronic_permittivity": 6.01, "refractive_index_at_589_nm": 2.65, "refractive_index_at_589_nm_by_polarisation": {"across c": 2.58, "along c": 2.78}, "birefringence_at_long_wavelengths": 0.157, "birefringence_at_589_nm": 0.196, "abbe_number": null, "onset_of_direct_absorption_at_1_per_μm_eV": 1.86, "onset_above_band_gap_eV": 0.11, "onset_of_direct_absorption_at_10_per_μm_eV": 3.18, "direct_absorption_at_589_nm_per_μm": 1.7, "efficiency_of_an_ideal_solar_cell_0.5_μm_thick_by_direct_absorption_percent": 23.0}, "ground_state": {"method": "r²SCAN+rVV10", "program": "dft", "energy_above_hull_meV_per_atom": 0, "magnetic_order": "none"}, "notes_on_the_results": {"notes": ["Every transition is moved up by 0.33 eV, which makes the least direct gap 1.76 eV, as in HSE06. That is also its band gap.", "The transition across r²SCAN+rVV10's least direct gap, at Γ, is allowed: its Kane energy 2|p|²/m is 1.53 eV, as a mean over polarisations (2.3 across c and 0.00 along c). That is summed over the 2 transitions within about 0.03 eV of the lowest.", "Some polarisation reaches 1 per μm at 1.80 eV, and at 2.24 eV all of them do, a spread of 0.44 eV. By axis, it is first reached at 1.80 eV across c and 2.24 eV along c.", "Up to 9 eV, the mean ε₂, smoothed by 0.1 eV, has peaks of 11 at 5.0 eV and 13 at 6.2 eV.", "Light of 589 nm lies above the direct gap, so the index there is the real part of a complex one, which we haven't tested and which can change fast with the wavelength. The mean index rises by 0.0675 from 656 to 486 nm, for an Abbe number of 24.4, which doesn't count, since the crystal absorbs at or near those wavelengths.", "Sunlight (AM1.5G) offers 20.9 mA/cm² above the band gap of 1.76 eV, of which a film 500 nm thick on a mirror, with no reflection at its front, absorbs 17.2. With only the radiative loss of a perfect absorber with that gap, a film's efficiency would be 23.0%.", "Spin–orbit coupling, which is left out, narrows the least direct gap by 0.33 eV, and may move the onsets by as much. The absorption at 589 nm could then be much stronger. A solar cell's efficiency could be far from this one."]}, "run_times": {"this_property": ["HSE06 single point (3 atoms, 6×6×6 k-mesh): 9 s on 16 vCPUs (Intel Xeon).", "r²SCAN+rVV10 single point with independent-particle optics, 2 runs (3 atoms, 294 k-points): 27 s (1 k-point for the optics, 18 empty bands) and 5.0 min (28 empty bands, k·p interpolation between the k-points) on 4 vCPUs (Intel Xeon).", "Together these used 24 vCPU-minutes."]}}